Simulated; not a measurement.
{"title": "The residual resistivity of amorphous TaC", "composition, at.%": {"Ta": 50.0, "C": 50.0}, "the perfect crystal": "TaC (rock salt), Fm-3m (225)", "series": ["The residual resistivity of amorphous Ta–C", "The residual resistivity of TaC (rock salt) as it loses its order", "The residual resistivity of amorphous carbides"], "method": "The Kubo–Greenwood formula, summed by our own script on the levels and velocities of plane-wave PAW DFT in VASP 6.6.1, in r²SCAN, PBEsol and LDA, all on structures that PBEsol relaxed at 520 eV on 2×2×2 k-points. Each method has one self-consistent run on each cell, on 8 other inequivalent k-points, at 400 eV, with a Gaussian smearing of 0.1 eV and the PBE PAW datasets C and Ta. The runs have no spin, and no moments were tried. A periodic cell conducts perfectly by itself, so each one's conductivity, as a mean over directions, was summed with an added scattering rate η of 0.1 to 0.5 eV (a Lorentzian's half width), and fitted to 1/(ρ + aη) + cη. The result is the cells' mean ρ, and the extrapolation is our own. The atoms are at rest, so it leaves out phonons, as well as grain boundaries, surfaces, spin–orbit coupling and localisation beyond the cell.", "structures found by": "Three glasses of 140 atoms in a cube were quenched on the learned potential PET-MAD-XS, which has no spin, with every mass set to 40 u. Each random packing was held at 4200 K for 4 ps, cooled to 1260 K at a fixed volume, in 5 ps, and then further at zero pressure. The learned potential PET-MAD relaxed its atoms, and PBEsol then relaxed those and its volume. That is a far faster quench than any real one, and a deposited film may be less dense, differently ordered, partly crystalline or of several phases.", "our tests": "We haven't tested the size of the glass's cell, or the speed of its quench.", "lab check": "This method missed its lab check on glasses. r²SCAN (or PBEsol, for one with moments) was off by a factor of 1.5 on average, where our limit for passing is 1.35, against the measured resistivities of 14 amorphous alloys of transition metals with Si, Al or N. It was too low for 12 of them, and sevenfold too low for the richest in Si. It also put two of Ti with Si in the wrong order, among three pairs that differ only in composition. All were of two elements, only one had N, and none had Cu, Ru, Rh, Ir, B, C, O or two transition metals.", "results": {"r²SCAN": {"the residual resistivity, in µΩ·cm": 220, "the same from each cell alone, µΩ·cm": [238, 228, 195], "the same from η of 0.2 to 0.6 eV, µΩ·cm": 221, "states at the Fermi level, per eV and atom": 0.32, "the perfect crystal's states there": 0.31, "energy over the perfect crystal, eV per atom": 0.604}, "PBEsol": {"the residual resistivity, in µΩ·cm": 210, "the same from each cell alone, µΩ·cm": [226, 217, 189], "the same from η of 0.2 to 0.6 eV, µΩ·cm": 210, "states at the Fermi level, per eV and atom": 0.35, "the perfect crystal's states there": 0.32, "energy over the perfect crystal, eV per atom": 0.608}, "LDA": {"the residual resistivity, in µΩ·cm": 209, "the same from each cell alone, µΩ·cm": [224, 215, 189], "the same from η of 0.2 to 0.6 eV, µΩ·cm": 209, "states at the Fermi level, per eV and atom": 0.35, "the perfect crystal's states there": 0.32, "energy over the perfect crystal, eV per atom": 0.617}}, "the methods' range, as % of their mean": 5, "each element's rough share of the states at the Fermi level within the atoms' spheres, in r²SCAN, %": {"Ta": 86, "C": 14}, "the relaxed cells, in PBEsol": {"density, g/cm³": 13.2, "the perfect crystal's density, g/cm³": 14.6, "swelling over the perfect crystal with as many atoms, % by volume (unsure by 0.5 points or more)": 10.6, "shortest and typical distance from an atom of the first element to the nearest of the second, Å": {"C–C": [1.33, 2.59], "C–Ta": [1.99, 2.12], "Ta–Ta": [2.68, 2.87]}}, "the first cell": {"vectors, Å": [[11.925, 0.0, 0.0], [0.0, 11.925, 0.0], [0.0, 0.0, 11.925]], "atoms, Å": [["C", 11.02, 0.97, 10.77], ["C", 6.65, 3.55, 6.23], ["C", 3.28, 11.67, 3.31], ["C", 5.36, 11.81, 9.96], ["C", 4.47, 7.16, 5.28], ["C", 10.81, 8.8, 11.79], ["C", 9.16, 7.83, 8.71], ["C", 1.78, 3.17, 8.57], ["C", 1.11, 8.58, 8.67], ["C", 4.24, 9.18, 10.11], ["C", 2.28, 7.81, 8.23], ["C", 10.91, 3.85, 1.92], ["C", 10.15, 3.37, 7.18], ["C", 8.37, 4.87, 8.79], ["C", 8.73, 11.7, 6.73], ["C", 11.25, 0.85, 3.01], ["C", 3.42, 3.44, 10.94], ["C", 3.51, 6.13, 10.68], ["C", 9.02, 2.11, 9.74], ["C", 1.04, 3.25, 5.39], ["C", 0.22, 0.58, 8.0], ["C", 1.86, 6.15, 6.27], ["C", 4.88, 0.83, 5.55], ["C", 6.97, 1.73, 11.39], ["C", 2.08, 4.55, 8.76], ["C", 3.21, 9.89, 10.67], ["C", 9.5, 10.86, 0.29], ["C", 2.64, 0.28, 9.47], ["C", 7.19, 8.43, 11.01], ["C", 10.37, 2.11, 10.22], ["C", 5.0, 0.06, 6.76], ["C", 11.06, 10.22, 9.44], ["C", 11.68, 9.87, 5.79], ["C", 4.6, 4.87, 7.3], ["C", 1.14, 6.82, 11.79], ["C", 7.47, 6.33, 6.11], ["C", 6.06, 0.91, 2.35], ["C", 8.4, 0.99, 7.31], ["C", 9.8, 5.4, 5.22], ["C", 8.02, 1.98, 4.35], ["C", 8.0, 9.31, 5.52], ["C", 2.23, 2.4, 2.81], ["C", 6.11, 9.07, 1.89], ["C", 9.01, 6.66, 0.06], ["C", 0.16, 7.7, 9.33], ["C", 5.67, 7.63, 8.15], ["C", 3.84, 1.12, 0.15], ["C", 5.12, 6.67, 1.29], ["C", 0.85, 10.62, 1.28], ["C", 1.2, 7.09, 2.62], ["C", 11.29, 4.72, 11.35], ["C", 0.43, 6.11, 3.47], ["C", 2.06, 11.57, 4.2], ["C", 2.24, 8.89, 4.54], ["C", 11.3, 7.32, 6.24], ["C", 6.15, 5.36, 10.36], ["C", 2.37, 10.52, 7.08], ["C", 0.36, 1.87, 5.29], ["C", 8.3, 4.08, 2.54], ["C", 8.21, 10.98, 9.38], ["C", 11.04, 4.52, 7.49], ["C", 8.11, 6.98, 2.98], ["C", 2.52, 4.76, 1.2], ["C", 10.13, 0.33, 3.75], ["C", 6.27, 8.93, 8.03], ["C", 9.89, 9.1, 3.49], ["C", 4.06, 3.43, 5.06], ["C", 5.23, 3.53, 2.19], ["C", 5.83, 2.73, 8.97], ["C", 5.58, 9.64, 4.58], ["Ta", 6.7, 11.22, 5.5], ["Ta", 3.46, 4.16, 3.07], ["Ta", 1.26, 0.44, 2.4], ["Ta", 5.03, 2.55, 6.98], ["Ta", 0.0, 5.34, 5.39], ["Ta", 1.14, 10.79, 8.83], ["Ta", 5.27, 10.82, 2.82], ["Ta", 2.52, 6.77, 4.38], ["Ta", 5.84, 2.35, 4.19], ["Ta", 4.76, 4.75, 0.3], ["Ta", 9.54, 2.3, 2.62], ["Ta", 10.47, 10.77, 2.23], ["Ta", 2.45, 11.44, 11.71], ["Ta", 9.99, 0.1, 8.82], ["Ta", 4.08, 11.07, 8.39], ["Ta", 0.64, 6.04, 8.05], ["Ta", 1.01, 1.54, 9.83], ["Ta", 5.0, 7.77, 3.28], ["Ta", 6.97, 2.7, 1.36], ["Ta", 8.21, 9.73, 7.57], ["Ta", 7.6, 10.1, 0.68], ["Ta", 3.58, 10.71, 5.37], ["Ta", 0.18, 2.52, 7.28], ["Ta", 4.11, 1.6, 10.05], ["Ta", 2.7, 1.78, 4.8], ["Ta", 8.07, 3.02, 7.7], ["Ta", 9.81, 10.51, 5.16], ["Ta", 9.01, 0.98, 11.78], ["Ta", 2.3, 7.87, 10.39], ["Ta", 10.28, 4.15, 9.51], ["Ta", 6.27, 8.08, 6.06], ["Ta", 8.11, 6.59, 10.13], ["Ta", 7.11, 0.93, 9.39], ["Ta", 7.65, 9.21, 3.39], ["Ta", 6.57, 5.29, 2.73], ["Ta", 9.45, 6.04, 7.29], ["Ta", 2.45, 9.69, 2.69], ["Ta", 5.38, 5.15, 5.26], ["Ta", 11.78, 8.27, 4.08], ["Ta", 7.88, 0.25, 3.07], ["Ta", 9.06, 7.48, 4.93], ["Ta", 0.55, 8.51, 0.99], ["Ta", 9.81, 7.8, 1.69], ["Ta", 7.29, 3.64, 10.43], ["Ta", 9.31, 9.34, 10.38], ["Ta", 2.27, 2.73, 0.58], ["Ta", 8.18, 4.07, 4.9], ["Ta", 0.37, 5.43, 1.35], ["Ta", 4.08, 1.45, 2.15], ["Ta", 4.49, 9.15, 0.5], ["Ta", 4.31, 4.47, 9.38], ["Ta", 9.3, 4.68, 0.56], ["Ta", 9.74, 1.54, 5.62], ["Ta", 6.52, 5.59, 7.91], ["Ta", 0.79, 11.69, 6.09], ["Ta", 1.75, 4.93, 10.83], ["Ta", 2.96, 6.8, 1.26], ["Ta", 5.23, 7.25, 10.31], ["Ta", 7.12, 7.37, 0.98], ["Ta", 2.61, 4.18, 6.67], ["Ta", 11.46, 2.76, 0.16], ["Ta", 0.25, 2.92, 3.38], ["Ta", 11.47, 10.97, 11.4], ["Ta", 1.42, 8.61, 6.42], ["Ta", 5.77, 0.21, 0.15], ["Ta", 3.79, 6.84, 7.23], ["Ta", 11.05, 6.84, 10.88], ["Ta", 6.39, 10.03, 9.88], ["Ta", 10.85, 8.75, 7.8], ["Ta", 10.0, 5.39, 3.16]]}, "notes_on_the_results": {"doubts": ["Up to 30 of a cell's light atoms ended within 1.6 Å of another, and so are bonded to each other.", "A glass began to crystallise in its first quench, and was cooled again faster."]}, "run_times": ["melting and quenching, on the learned potential PET-MAD-XS, 3 runs (140 atoms): 2,118 to 2,187 s each on 4 vCPUs (AMD EPYC).", "relaxations with the learned potential PET-MAD, and not DFT, 4 runs (140 to 208 atoms): 41 to 67 s each on 4 vCPUs (AMD EPYC).", "PBEsol relaxation, in VASP, 8 runs (140 to 208 atoms): 468 to 1,938 s each on 32 vCPUs (AMD EPYC, Intel Xeon).", "r²SCAN single point with optical matrix elements, in VASP, 6 runs (140 to 208 atoms): 463 to 1,514 s each on 32 vCPUs (AMD EPYC, Intel Xeon).", "PBEsol single point with optical matrix elements, in VASP, 6 runs (140 to 208 atoms): 219 to 1,044 s each on 32 vCPUs (AMD EPYC).", "LDA single point with optical matrix elements, in VASP, 6 runs (140 to 208 atoms): 248 to 1,000 s each on 32 vCPUs (AMD EPYC, Intel Xeon)."]}